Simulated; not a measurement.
{"formula": "ZrFeIr", "space_group": "Imma", "property": "orbital make-up of the electronic states", "method": {"name": "r²SCAN, with Löwdin's projections of the states", "program": "our DFT code", "known_error": "In our tests on 61 crystals, our DFT code and VASP agreed within 0.05 eV on a centre and 1 point on a share nine times in ten, but another choice of orbitals often changes a share by 10 to 60% of itself, and typically moves a centre by 0.1 eV, or by 0.3 for an early metal's d and 0.7 for a metal's p."}, "notes": ["Our DFT code projects the states on free atoms' orbitals, made orthogonal by Löwdin's method, and our own script averages over energy, so counts and shares are approximate.", "A shell's centre is the mean energy of the middle 80% of its filled states, over all its element's atoms, and its marks are the means around their 10% and 90% points. Its count includes its share of the bonds, so a formally empty shell has one too.", "Energies are from the Fermi level, and states are counted down to −12 eV, or −17 for Zr 4d. A shell may have gaps between its marks, so its centre is a mean and needn't be a level. Weight in a distant band can pull a mark far out, and the centre too.", "Densities of states are of both spins, and are converged to about 5%, except beside narrow peaks and in dips. Those at the Fermi level are averaged over about 0.1 eV, so beside a steep edge they take in its tail.", "The rest of the states lies in shells that aren't named, such as most elements' outer s, or in no orbital, as between the atoms. Most metals' empty p shells aren't projected on, so their neighbours' counts and shares take in part of that weight.", "These states are calculated without spin–orbit coupling, which would split Ir 5d.", "The remaining notes are on the crystal's structure and ground state.", "r²SCAN puts the magnetic metals Cr, Fe and Co too low in energy beside many of their compounds, so one that has been made can seem unstable, most of all where that element is among its competing phases.", "r²SCAN can give a metal moments that are too large, or that the real one lacks, and can choose the wrong order."], "caution": "The crystal's structure or ground state is in some doubt; see the notes after the results.", "structure": {"cell": {"a": 4.912, "b": 5.39, "c": 7.196}, "sites": [["Zr", "4e", 0, 0.25, 0.622], ["Fe", "4c", 0.25, 0.25, 0.25], ["Ir", "4a", 0, 0, 0]], "relaxed_in": "r²SCAN", "starting_structure": "a calculated one from the Open Quantum Materials Database"}, "values": {"filled_shells": {"Zr 4d": {"electrons_per_atom": 3.1, "centre_eV": -2.59, "lower_mark_eV": -5.3, "upper_mark_eV": -0.5}, "Fe 3d": {"electrons_per_atom": 6.6, "centre_eV": -3.0, "lower_mark_eV": -5.0, "upper_mark_eV": -0.9}, "Ir 5d": {"electrons_per_atom": 8.0, "centre_eV": -3.49, "lower_mark_eV": -5.3, "upper_mark_eV": -1.3}}, "states_at_the_fermi_level_per_eV_per_atom": 0.54, "mean_states_per_eV_per_atom_in_ranges_from_the_fermi_level": {"−1.5 to 0 eV": 0.85, "−0.3 to 0 eV": 0.71, "0 to 0.3 eV": 0.56, "0 to 1.5 eV": 0.97}, "shares_at_the_fermi_level_percent": {"Zr 4d": 31, "Fe 3d": 30, "Ir 5d": 19, "the rest": 20}, "states_at_the_fermi_level_per_eV_per_atom_of_its_element": {"Zr 4d": 0.5, "Fe 3d": 0.48, "Ir 5d": 0.3}}, "ground_state": {"method": "r²SCAN", "program": "our DFT code", "energy_above_hull_meV_per_atom": 22, "magnetic_order": "antiferromagnetic"}, "notes_on_the_results": {"notes": ["Within 1.5 eV of the Fermi level the density of states, per eV and atom and averaged over about 0.1 eV, is highest (1.28) at +0.95 eV. Within 1.5 eV of the Fermi level it is lowest (0.53) at +0.05 eV.", "The remaining notes are on the crystal's structure and ground state.", "In its magnetic order, a distortion strains the crystal by up to 0.3%, which is averaged out in the structure that is given."]}, "run_times": {"this_property": ["Our DFT code, r²SCAN single point with density of states (12 atoms, 256 k-points, 2,048-point k-mesh for the density of states, spin-polarised): 74 s on 16 vCPUs (AMD EPYC)."]}}